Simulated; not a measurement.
{"conductor": "Cu (fcc)", "boundary": "Σ5 (210)[001] symmetric tilt boundary", "disorientation_deg": 36.9, "guest": "S", "series": ["The resistance that guests add to the Σ5 (210)[001] symmetric tilt boundary of Cu (fcc)", "The resistance that S adds to conductors' grain boundaries"], "method": "Landauer transmission at zero bias between two semi-infinite perfect crystals, from plane-wave PAW DFT in our DFT code, in r²SCAN, PBEsol and LAK (the meta-GGA of Lebeda, Aschebrock and Kümmel), all on one structure. The junction's potential comes from a slab of 61 atoms, with about 15 Å or more of each crystal, k-points that span 38 Å or more, a Gaussian smearing of 0.1 eV and no search for lower electronic states. The program then solved that slab again with Fermi–Dirac occupations at 300 K, on k-points that it chose for an error of 1% in the resistance (512 inequivalent ones in r²SCAN, where the table of runs counts the first run's). Each crystal's potential comes from a bulk run of its own. The plane waves fade out smoothly around 450 eV in r²SCAN, 360 eV in PBEsol and 570 eV in LAK. The conductance per area, G, is averaged over the electrons' energies at 300 K, with the atoms at rest, and is summed over 785 inequivalent k-points in r²SCAN, which the program refined. With G₁ and G₂ the perfect crystals' ballistic conductances, the specific resistance is 1/G − (1/G₁ + 1/G₂)/2, a formula that takes the arriving electrons' directions to be randomised. 1 fΩ m² is 10⁻¹⁵ Ω m². Those sizes and methods are of the cell with 7.0 guests per nm². The clean boundary has the same cutoffs, in its own repeat.", "structure_found_by": "The clean boundary is flat, ordered and at 0 K. 1,082 trials on interatomic potentials, ranked by the learned potential PET-MAD, proposed its forms. r²SCAN relaxed the best in a periodic bicrystal, whose boundaries are about 12 Å apart, and this is the lowest that ended soundly, or the simplest that ties with it. It was then set between two perfect crystals at r²SCAN's lattice, which were held at the offset of that bicrystal's grains, and r²SCAN relaxed the 19 Å between them again, in a slab with about 7 Å or more of each. At 1.17 guests per nm², a learned potential proposed the guest's sites, r²SCAN relaxed 7 of them, and the lowest sound one was taken. Each denser cell starts from that site in a smaller repeat, with no new search, so it needn't be the lowest form at its coverage, and whether it would form wasn't calculated. Every cell was relaxed as a bicrystal with guests at one of its two boundaries, whose grains could part and slide, and then between perfect crystals as the clean one was. The guests are an ordered array, and not a random one. The dilute guest had no moment over 0.1 μB, so no cell has spin.", "tests": "On 15 ordered grain boundaries in 11 conductors, 25 Å of each crystal in the slab changed the resistance by at most 0.5%. Relaxing a region about 10 Å thicker around each of those boundaries changed its resistance by at most 2%. As a second code, SIESTA with TBtrans repeated 200 of our smaller ordered boundaries in PBEsol, on the same structures and by the same formula. Of those, 95 had a guest, and 183 were drawn at random. It gave no result on 2 more. Our DFT code's whole resistance differed from SIESTA's by a median 1.3%, and by at most 20%. In seven null tests, in which the guest was the host's own atom in a shaken supercell, the resistance came within 1.5% of the clean boundary's, and our margin for a real change is twice that. Without the refined run, what the guests add in the main method moved by a median 0.2% of the clean boundary's resistance, and by at most 3%, in 51 cells of 19 cases. A null test at copper's coherent twin was then 3.6% off, so without that run the margin is 7% at a boundary that reflects under a tenth.", "lab_check": "We found no usable measurement of what a known amount of an impurity adds to a boundary's resistance. On elemental metals' clean boundaries this method missed its lab check, as in earlier studies, since real polycrystals resisted up to several times as much.", "the_dilute_site": {"about": "In r²SCAN, PBEsol and RPBE, on r²SCAN's structures, scaled to each method's lattice, at a fixed length and at 0 K. A negative energy favours the boundary over the guest's lowest site in the bulk. In 20 tests, twice the area moved such an energy by about 0.04 eV on average (3 to 6% of the mean size), and by 0.2 eV at most. The lab check above isn't of these energies.", "sort": "in place of Cu", "distance_from_the_boundary's_plane_A": 1.22, "segregation_energy_eV": {"r²SCAN": -1.16, "PBEsol": -1.08, "RPBE": -0.97}}, "by_coverage": [{"guests_per_nm2": 1.17, "guests'_spacing_along_their_rows_and_between_those_A": [8.8, 9.8], "doubts": ["Some of these results are doubtful; see the notes after them."], "results": {"r²SCAN": {"specific_resistance_fOhm_m2": 0.321, "conductance_per_fOhm_m2": 0.8439, "perfect_crystal's_ballistic_conductance_per_fOhm_m2": 1.16, "percent_of_channels_reflected": 27.1, "program's_estimate_of_the_k_sum's_error_in_the_conductance_percent": 0.8}, "PBEsol": {"specific_resistance_fOhm_m2": 0.314, "conductance_per_fOhm_m2": 0.8492, "perfect_crystal's_ballistic_conductance_per_fOhm_m2": 1.16, "percent_of_channels_reflected": 26.7, "program's_estimate_of_the_k_sum's_error_in_the_conductance_percent": 0.8}, "LAK": {"specific_resistance_fOhm_m2": 0.328, "conductance_per_fOhm_m2": 0.8371, "perfect_crystal's_ballistic_conductance_per_fOhm_m2": 1.15, "percent_of_channels_reflected": 27.5, "program's_estimate_of_the_k_sum's_error_in_the_conductance_percent": 0.7}}, "clean_boundary's_specific_resistance_fOhm_m2": {"r²SCAN": 0.142, "PBEsol": 0.14, "LAK": 0.146}, "added_resistance_fOhm_m2": {"r²SCAN": 0.179, "PBEsol": 0.175, "LAK": 0.182}, "added_as_percent_of_the_clean": {"r²SCAN": 126, "PBEsol": 125, "LAK": 125}, "agreement": "All 3 methods with a value have it raise the resistance, by 125% to 126%.", "in_r²SCAN": {"guest's_neighbours_within_1.25_times_its_shortest_bonds_A": {"Cu": [2.22, 2.36, 2.37, 2.37, 2.37, 2.48, 2.48, 2.73, 2.74]}, "widening_over_the_clean_boundary_A": 0.03, "grains'_slide_from_the_start_A": 0.06, "largest_change_in_a_distance_under_3.5_A_from_the_start_A": 0.05, "guest's_Bader_charge_e": -0.81}, "notes_on_the_results": {"doubts": ["In PBEsol and LAK this cell or the clean one lacks the second, refined self-consistent run, so their difference is less sure."]}}, {"guests_per_nm2": 3.5, "guests'_spacing_along_their_rows_and_between_those_A": [4.4, 6.5], "results": {"r²SCAN": {"specific_resistance_fOhm_m2": 0.659, "conductance_per_fOhm_m2": 0.657, "perfect_crystal's_ballistic_conductance_per_fOhm_m2": 1.16, "percent_of_channels_reflected": 43.3, "program's_estimate_of_the_k_sum's_error_in_the_conductance_percent": 0.6}, "PBEsol": {"specific_resistance_fOhm_m2": 0.626, "conductance_per_fOhm_m2": 0.672, "perfect_crystal's_ballistic_conductance_per_fOhm_m2": 1.16, "percent_of_channels_reflected": 42.1, "program's_estimate_of_the_k_sum's_error_in_the_conductance_percent": 0.6}, "LAK": {"specific_resistance_fOhm_m2": 0.686, "conductance_per_fOhm_m2": 0.6443, "perfect_crystal's_ballistic_conductance_per_fOhm_m2": 1.15, "percent_of_channels_reflected": 44.2, "program's_estimate_of_the_k_sum's_error_in_the_conductance_percent": 0.5}}, "clean_boundary's_specific_resistance_fOhm_m2": {"r²SCAN": 0.142, "PBEsol": 0.14, "LAK": 0.146}, "added_resistance_fOhm_m2": {"r²SCAN": 0.517, "PBEsol": 0.486, "LAK": 0.54}, "added_as_percent_of_the_clean": {"r²SCAN": 364, "PBEsol": 348, "LAK": 370}, "agreement": "All 3 methods with a value have it raise the resistance, by 348% to 370%.", "in_r²SCAN": {"guest's_neighbours_within_1.25_times_its_shortest_bonds_A": {"Cu": [2.24, 2.34, 2.34, 2.45, 2.46, 2.47, 2.48, 2.6, 2.68]}, "widening_over_the_clean_boundary_A": 0.07, "grains'_slide_from_the_start_A": 0.26, "largest_change_in_a_distance_under_3.5_A_from_the_start_A": 0.31, "guest's_Bader_charge_e": -0.81}}, {"guests_per_nm2": 7.0, "guests'_spacing_along_their_rows_and_between_those_A": [3.6, 4.0], "doubts": ["Some of these results are doubtful; see the notes after them."], "results": {"r²SCAN": {"specific_resistance_fOhm_m2": 0.874, "conductance_per_fOhm_m2": 0.5754, "perfect_crystal's_ballistic_conductance_per_fOhm_m2": 1.16, "percent_of_channels_reflected": 50.3, "program's_estimate_of_the_k_sum's_error_in_the_conductance_percent": 0.7}, "PBEsol": {"specific_resistance_fOhm_m2": 0.772, "conductance_per_fOhm_m2": 0.6118, "perfect_crystal's_ballistic_conductance_per_fOhm_m2": 1.16, "percent_of_channels_reflected": 47.3, "program's_estimate_of_the_k_sum's_error_in_the_conductance_percent": 0.6}, "LAK": {"specific_resistance_fOhm_m2": 0.977, "conductance_per_fOhm_m2": 0.5424, "perfect_crystal's_ballistic_conductance_per_fOhm_m2": 1.15, "percent_of_channels_reflected": 53.0, "program's_estimate_of_the_k_sum's_error_in_the_conductance_percent": 0.6}}, "clean_boundary's_specific_resistance_fOhm_m2": {"r²SCAN": 0.142, "PBEsol": 0.14, "LAK": 0.146}, "added_resistance_fOhm_m2": {"r²SCAN": 0.732, "PBEsol": 0.633, "LAK": 0.831}, "added_as_percent_of_the_clean": {"r²SCAN": 515, "PBEsol": 453, "LAK": 569}, "agreement": "All 3 methods with a value have it raise the resistance, by 453% to 569%.", "in_r²SCAN": {"guest's_neighbours_within_1.25_times_its_shortest_bonds_A": {"Cu": [2.25, 2.31, 2.38, 2.41, 2.41, 2.51, 2.55, 2.55]}, "widening_over_the_clean_boundary_A": 0.25, "grains'_slide_from_the_start_A": 0.94, "largest_change_in_a_distance_under_3.5_A_from_the_start_A": 1.08, "guest's_Bader_charge_e": -0.81}, "notes_on_the_results": {"doubts": ["From its start at the searched site the grains slid by 0.9 Å, and neighbours' distances changed by up to 1.1 Å. So the boundary has changed its form, and the added resistance includes that."]}}], "the_boundary": {"about": "In r²SCAN, for the clean boundary in the periodic bicrystal. A bond joins atoms within 3.05 Å. An atom is disturbed if its neighbours lie, as a root mean square, over a tenth of the shortest bond from their places in either grain.", "lattice_constants_A": [3.576, 3.576, 3.576], "energy_J_m2": 0.999, "excess_volume_A3_per_A2": 0.35, "repeat's_area_A2": 14.3, "the_boundary's_plane_is": "a mirror", "disturbed_atoms_per_nm2": 35.0, "net_bonds_missing_per_nm2": 21.0, "shortest_distances_A": {"bicrystal": {"Cu–Cu": 2.27}, "bulk": {"Cu–Cu": 2.53}}}, "structure_at_7.0_guests_per_nm2": {"guest's_place_among_the_atoms_between_counted_from_0": 10, "repeat_in_the_plane_A": [[3.5757, 0.0, 0.0], [-1.7878, 3.9977, 0.0]], "lower_crystal": {"fills_the_heights_below_A": 2.971, "vectors_A": [[-3.5757, 0.0, 0.0], [-1.7878, -3.9977, 0.0], [-1.7878, -1.5991, 0.7995]], "atoms_A": [["Cu", 0.893, 3.183, 6.569]]}, "atoms_between_A": [["Cu", 0.893, 1.586, 3.364], ["Cu", 0.893, 3.985, 4.173], ["Cu", -0.895, 2.387, 4.969], ["Cu", 0.893, 0.785, 5.765], ["Cu", 0.893, 3.181, 6.573], ["Cu", 2.68, 1.578, 7.367], ["Cu", -0.895, 3.985, 8.183], ["Cu", 0.893, 2.449, 8.962], ["Cu", 2.68, 0.833, 9.77], ["Cu", -0.895, 3.184, 10.768], ["S", 0.892, 1.44, 11.264], ["Cu", 0.892, 3.076, 12.804], ["Cu", 0.892, 0.649, 13.51], ["Cu", -0.896, 2.268, 14.352], ["Cu", 0.892, 3.872, 15.129], ["Cu", 0.892, 1.46, 15.928], ["Cu", -0.896, 3.054, 16.755], ["Cu", 2.68, 0.654, 17.534], ["Cu", 0.892, 2.257, 18.337], ["Cu", -0.896, 3.862, 19.146], ["Cu", 2.68, 1.462, 19.94], ["Cu", 0.892, 3.06, 20.738], ["Cu", 0.892, 0.661, 21.546]], "upper_crystal": {"fills_the_heights_above_A": 21.941, "vectors_A": [[3.5757, 0.0, 0.0], [1.7878, 3.9977, 0.0], [1.7878, 1.5991, 0.7995]], "atoms_A": [["Cu", 0.892, 2.26, 18.343]]}}, "run_times": ["r²SCAN relaxation between two leads, in our DFT code, 2 runs (41 atoms): 29 to 54 s each on 16 vCPUs (AMD EPYC).", "r²SCAN relaxation of a bicrystal and its third vector, in our DFT code, 2 runs (180 atoms): 12 to 17 s each on one H200.", "r²SCAN relaxation between two leads, in our DFT code, 2 runs (82 to 246 atoms): 15 to 36 s each on one H200.", "r²SCAN transmission in our DFT code, 3 runs (61 to 366 atoms): 103 to 6,827 s each on one H200.", "transmission in our DFT code, with no result as it passed its time limit, 2 runs: 7,204 s each on one H200.", "PBEsol transmission in our DFT code, in which at least one calculation stopped for want of memory (366 atoms): 835 s on 32 vCPUs (AMD EPYC).", "PBEsol transmission in our DFT code, 2 runs (122 to 366 atoms): 165 to 229 s each on one H200.", "LAK transmission in our DFT code, in which at least one calculation stopped for want of memory: 216 s on 32 vCPUs (AMD EPYC).", "LAK transmission in our DFT code, 2 runs (122 to 366 atoms): 324 to 366 s each on one H200.", "PBEsol transmission in our DFT code, 2 runs (61 atoms): 1,922 to 3,775 s each on 32 vCPUs (AMD EPYC).", "LAK transmission in our DFT code, 2 runs (61 atoms): 4,638 to 10,096 s each on 32 vCPUs (AMD EPYC).", "r²SCAN relaxation of a bicrystal and its third vector, in our DFT code, 4 runs (30 to 60 atoms): 8 to 53 s each on 16 vCPUs (AMD EPYC).", "r²SCAN transmission in our DFT code (61 atoms): 4,259 s on 32 vCPUs (AMD EPYC)."]}